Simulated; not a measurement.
{"formula": "FeV3O8", "space_group": "Cm", "property": "dielectric response", "method": {"name": "r²SCAN+U (U = 2.5 eV on Fe and 1 eV on V) finite displacements for the vibrations and the Born charges, by forces and Berry phases, and HSE06 perturbation theory for the electronic permittivity, at 0 K, in its magnetic order and averaged over that order's domains", "program": "dft", "known_error": "In our tests of this method on magnetic insulators in which HSE06 gave a value, most of them with a U, the electronic permittivity was typically 5% from the measured one (12 crystals, whose mean errors reached 10%), and the static one typically 7% (15, many measured at room temperature, whose mean errors reached 21%)."}, "notes": ["Perturbation theory here doesn't take r²SCAN with spin, so the electronic permittivity is HSE06's, on the same structure.", "The indices and the reflectance, at normal incidence, hold well below the gap and above the vibrations, and the polarisability is by Clausius and Mossotti's relation. A single permittivity is a mean over directions, and the single index and the reflectance follow from the mean electronic permittivity. The principal indices are listed lowest first, and the birefringence is their spread.", "Tensors have x along a and y in the plane of a and b, and a Born tensor is that of the atom at its site's listed position, with a row for each direction of the field. An element's sites are numbered in the structure's order.", "The listed frequencies are harmonic, at Γ and transverse, with each degenerate set given once. Stability away from Γ wasn't calculated.", "The static permittivity is for a cell that keeps its shape, so it leaves out any part from a piezoelectric strain.", "The remaining notes are on the crystal's structure and ground state.", "In our tests on oxides, the gap in r²SCAN with a U missed measured ones by 0.5 eV on average, and was about as often too wide as too narrow.", "r²SCAN+U can choose the wrong magnetic order, or give one to a crystal that really has none."], "caution": "Some of these results are doubtful; see the notes after them.", "values": {"static_permittivity": 22.4, "electronic_permittivity": 5.7, "ionic_permittivity": 16.7, "refractive_index": 2.39, "principal_refractive_indices": [2.246, 2.38, 2.526], "birefringence": 0.279, "reflectance_below_the_gap": 0.168, "electronic_polarisability_Å3_per_formula_unit": 20.1, "static_permittivity_tensor": [[15.9, 0, 2.9], [0, 34.9, 0], [2.9, 0, 16.4]], "electronic_permittivity_tensor": [[6.16, 0, 0.5], [0, 5.66, 0], [0.5, 0, 5.27]], "born_charges_e": [{"site": "Fe", "mean": 4.36, "tensor": [[4.83, 0, -0.02], [0, 3.96, 0], [0.18, 0, 4.3]]}, {"site": "V1", "mean": 5.07, "tensor": [[4.1, 0, 1.04], [0, 6.4, 0], [0.95, 0, 4.71]]}, {"site": "V2", "mean": 4.99, "tensor": [[5.13, 0, 1.04], [0, 5.89, 0], [0.58, 0, 3.94]]}, {"site": "V3", "mean": 4.11, "tensor": [[3.62, 0, 0.27], [0, 4.21, 0], [0.63, 0, 4.5]]}, {"site": "O1", "mean": -1.9, "tensor": [[-0.71, 0, -0.99], [0, -0.96, 0], [-0.18, 0, -4.05]]}, {"site": "O2", "mean": -2.66, "tensor": [[-4.61, 0, -0.67], [0, -1.14, 0], [-1.02, 0, -2.23]]}, {"site": "O3", "mean": -1.18, "tensor": [[-1.16, 0, -0.89], [0, -0.56, 0], [-0.87, 0, -1.82]]}, {"site": "O4", "mean": -1.71, "tensor": [[-0.78, 0, 0.16], [0, -0.73, 0], [-0.3, 0, -3.61]]}, {"site": "O5", "mean": -2.79, "tensor": [[-2.46, 0, 0.12], [0, -3.33, 0], [0.27, 0, -2.57]]}, {"site": "O6", "mean": -2.96, "tensor": [[-3.15, 0, -0.02], [0, -4.96, 0], [-0.32, 0, -0.78]]}, {"site": "O7", "mean": -2.68, "tensor": [[-2.22, 0, -0.12], [0, -4.94, 0], [0.07, 0, -0.87]]}, {"site": "O8", "mean": -2.65, "tensor": [[-2.58, 0, 0.07], [0, -3.84, 0], [0, 0, -1.53]]}], "infrared_active_frequencies_cm-1": [110, 146, 163, 185, 187, 205, 224, 242, 255, 265, 278, 286, 289, 320, 336, 354, 361, 365, 383, 414, 441, 458, 471, 493, 500, 513, 522, 635, 688, 706, 797, 848, 935], "permittivity_that_each_adds": [3.15, 0.14, 0.1, 0.08, 2.27, 0.09, 1.26, 0.71, 0.0, 2.1, 0.04, 0.04, 0.03, 0.35, 0.39, 0.34, 0.4, 0.85, 0.19, 0.03, 0.04, 0.44, 1.96, 0.63, 0.08, 0.07, 0.37, 0.02, 0.0, 0.03, 0.23, 0.13, 0.18], "other_optical_frequencies_cm-1": [], "highest_polar_longitudinal_frequency_cm-1": 1004}, "structure": {"cell": {"a": 11.943, "b": 3.742, "c": 6.453, "beta": 106.49}, "sites": [["Fe", "2a", 0, 0, 0], ["V", "2a", 0.1088, 0, 0.5807], ["V", "2a", 0.303, 0, 0.0138], ["V", "2a", 0.4109, 0, 0.5895], ["O", "2a", 0.0773, 0, 0.3173], ["O", "2a", 0.1552, 0, 0.9489], ["O", "2a", 0.2607, 0, 0.6668], ["O", "2a", 0.3491, 0, 0.3227], ["O", "2a", 0.4611, 0, 0.9414], ["O", "2a", 0.5773, 0, 0.6117], ["O", "2a", 0.8397, 0, 0.0186], ["O", "2a", 0.9522, 0, 0.6481]], "relaxed_in": "r²SCAN+U (U = 2.5 eV on Fe and 1 eV on V)", "starting_structure": "a calculated one from the Alexandria database"}, "ground_state": {"method": "r²SCAN+U", "program": "dft", "energy_above_hull_meV_per_atom": 25, "magnetic_order": "antiferromagnetic"}, "notes_on_the_results": {"notes": ["For one entry of the Born tensor of the site O3, r²SCAN+U gives −1.16 e and HSE06 gives −3.55 e. So large a difference is rare in our runs, and either calculation's Born charges may be far off, as may any figure that rests on them.", "Of the 16.7 that the ions add to the mean permittivity, 3.15 comes from the vibration at 110 cm⁻¹ (kinetic energy 81% V), 2.27 from that at 187 cm⁻¹ (74% V and 26% O) and 2.10 from that at 265 cm⁻¹ (57% O, 26% Fe and 17% V). The polar vibrations' mean frequency, weighted by what each adds and taken over inverse squares, is 194 cm⁻¹.", "The lowest optical vibration's kinetic energy is 81% V, and the highest one's 80% O and 20% V.", "Where the gap without exact exchange is narrow or closed, as it is here, HSE06's electronic permittivity can be far off.", "For comparison, the crystal was relaxed again and calculated wholly in PBEsol, with a U of 3.5 eV on Fe and 2.4 eV on V. Its volume there is 0.6% smaller. Its gap on the k-mesh is then 0.84 eV. That gives a mean electronic permittivity of 8.69 and a static one of 25.3, with the lowest vibration at 110 cm⁻¹. That relaxation, and any run in PBEsol with phonons or Berry phases, count in this record's times, but not in its values.", "The remaining notes are on the crystal's structure and ground state.", "Another structure of this formula, one from Alexandria in space group P-1, lies 6 meV per atom below the crystal.", "In its magnetic order, a distortion shifts atoms by up to 0.01 Å, which is averaged out in the structure that is given."]}, "run_times": {"this_property": ["r²SCAN+U finite-difference Γ-point phonons with their ground state (24 atoms, 80 k-points, spin-polarised): 45 min on 16 vCPUs (Intel Xeon).", "r²SCAN+U single point with Berry-phase polarisation, 73 runs (24 atoms, 150 k-points, spin-polarised): 36 s to 2.8 min each on 16 vCPUs, summing to 89 min.", "HSE06 single point (24 atoms, 36 k-points, spin-polarised): 11 min on 16 vCPUs (Intel Xeon).", "HSE06 DFPT permittivity and Born charges with their ground state (24 atoms, 36 k-points, further k-points of its own for the field's response, spin-polarised): 5.8 min on 32 vCPUs (AMD EPYC).", "PBEsol+U single point, 4 runs (24 atoms, spin-polarised): from 17 s (3×3×3 k-mesh, light settings) to 28 s (36 k-points) on 4 vCPUs (AMD EPYC), summing to 88 s.", "PBEsol+U single point, 2 runs (24 atoms, spin-polarised): 38 s (150 k-points) and 43 s (192 k-points) on 16 vCPUs (AMD EPYC).", "PBEsol+U search for the lowest filling of the orbitals, 2 runs (24 atoms, 8 k-points, spin-polarised, light settings): 13 to 33 s each on 4 vCPUs (AMD EPYC).", "PBEsol+U relaxation (24 atoms, 64 k-points, spin-polarised, 7 steps): 40 s on 16 vCPUs (AMD EPYC).", "PBEsol+U single point with band energies, 3 runs (24 atoms, 150 k-points, spin-polarised): from 35 s (bands at 15 k-points) to 88 s (bands at 279 k-points) on 16 vCPUs (AMD EPYC), summing to 2.8 min.", "PBEsol+U DFPT Γ-point phonons, permittivity and Born charges with their ground state (24 atoms, 100 k-points, further k-points of its own for the field's response, spin-polarised): 4.7 min on 16 vCPUs (AMD EPYC).", "Together these used 45 vCPU-hours."]}}